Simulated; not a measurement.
{"formula": "Sc4PbC2Bi", "space_group": "P-6m2", "property": "relaxed structure and formation energy", "method": {"name": "r²SCAN", "program": "dft", "known_error": "On alloys and other crystals with few anions or none in our tests, it missed measured formation enthalpies by 0.05 eV per atom and volumes by 1.5% on average. Its competing phases and elements may have used any of our builds. Put on one zero, their energies agreed within 0.13 meV per atom in nine of ten, but about one magnetic run in fifty ended in another state."}, "notes": ["A learned potential took the relaxation's first steps, and DFT finished it. No distortion of lower symmetry was looked for, except any that an order of spins or orbitals brings, so the crystal may be unstable against one.", "The values with spin–orbit coupling rest on a further run, with no atom moved. All the others leave it out.", "The hull is built from a list of measured and predicted phases of these elements, in the same method. Most of those were relaxed by a learned potential and then loosely by DFT, which in a few left the potential's cell as it was.", "In our tests the cohesive energies of 22 transition metals missed by 0.4 eV per atom on average, and a compound carries its elements' errors in proportion.", "Without spin–orbit coupling, which lowers free atoms of Tl, Pb, Bi and Po, the cohesive energy is too high.", "The states at the Fermi level are averaged over about 0.1 eV.", "A label such as Sc1 counts that element's sites, in the structure's order.", "Our list of phases has no other structure of this formula, so none was compared."], "values": {"formation_energy_eV_per_atom": -0.765, "energy_above_hull_meV_per_atom": 0, "cohesive_energy_eV_per_atom": 5.32, "band_gap_eV": 0.0, "states_at_fermi_level_per_eV_per_atom": 0.43, "unenhanced_sommerfeld_coefficient_mJ_per_K2_per_mol_of_atoms": 1.02, "density_g_per_cm3": 6.84, "volume_Å3_per_atom": 18.8, "magnetic_order": "none", "formation_energy_with_spin_orbit_eV_per_atom": -0.762, "band_gap_with_spin_orbit_eV": 0.0, "states_at_fermi_level_with_spin_orbit_per_eV_per_atom": 0.44, "dimensions_of_bonding": 3, "is_polar": false, "nearest_neighbours_Å": {"Sc–C": 2.29, "Sc–Bi": 3.19, "Sc–Pb": 3.21}, "neighbours": {"Sc1": "3 C at 2.29 Å, 9 Sc (3 at 3.09 and 6 at 3.43 Å) and 3 Bi at 3.19 Å", "Sc2": "3 C at 2.32 Å, 9 Sc (3 at 3.09 and 6 at 3.43 Å) and 3 Pb at 3.21 Å", "Pb": "6 Sc at 3.21 Å and 6 Pb at 3.43 Å [anticuboctahedron]", "C": "6 Sc (3 at 2.29 and 3 at 2.32 Å) [CSc₆ octahedron, angles 84 to 97°]", "Bi": "6 Sc at 3.19 Å and 6 Bi at 3.43 Å [anticuboctahedron]"}, "lowest_mixture_of_other_formulas": [{"formula": "Sc2CBi", "space_group": "P6_3/mmc", "share_of_atoms": 0.5, "formation_energy_eV_per_atom": -0.779, "structure_is_from": "OQMD"}, {"formula": "Sc2PbC", "space_group": "P6_3/mmc", "share_of_atoms": 0.5, "formation_energy_eV_per_atom": -0.748, "structure_is_from": "OQMD"}], "energy_above_that_mixture_meV_per_atom": -1}, "structure": {"cell": {"a": 3.426, "c": 14.798}, "sites": [["Sc", "2g", 0, 0, 0.3312], ["Sc", "2h", "1/3", "2/3", 0.1708], ["Pb", "1a", 0, 0, 0], ["C", "2i", "2/3", "1/3", 0.2526], ["Bi", "1d", "1/3", "2/3", 0.5]], "relaxed_in": "r²SCAN", "before_relaxation": {"source": "a calculated one from the Open Quantum Materials Database", "space_group": "P-6m2", "cell": {"a": 3.427, "c": 14.945}, "sites": [["Sc", "2g", 0, 0, 0.33], ["Sc", "2h", "1/3", "2/3", 0.1711], ["Pb", "1a", 0, 0, 0], ["C", "2i", "2/3", "1/3", 0.2519], ["Bi", "1d", "1/3", "2/3", 0.5]]}}, "notes_on_the_results": {"notes": ["Through its 3 C, each Sc shares edges with 3 Sc, and corners with 9 Sc (Sc–C–Sc 95 to 179°). That count leaves out Pb and Bi.", "The formation energy is relative to hcp Sc (ferromagnetic in r²SCAN, unlike the real metal; the moments lower that metal by about 40 meV per Sc atom), fcc Pb, graphite and rhombohedral Bi.", "No lower state came from starting with parallel spins."]}, "run_times": {"relaxation_and_ground_state": ["The learned potential PET-MAD, first guess at the structure, which DFT may not use (8 atoms): 16 s on 4 vCPUs (AMD EPYC).", "r²SCAN single point, 5 runs (8 atoms): from 10 s (300 k-points, light settings) to 25 s (900 k-points) on 4 vCPUs (Intel Xeon), summing to 81 s.", "r²SCAN relaxation (8 atoms, 363 k-points, 6 steps): 25 s on 4 vCPUs (Intel Xeon).", "r²SCAN single point with band energies (8 atoms, 432 k-points, bands at 144 k-points): 34 s on 4 vCPUs (Intel Xeon).", "r²SCAN single point with density of states (8 atoms, 162 k-points, 1,296-point k-mesh for the density of states): 23 s on 4 vCPUs (Intel Xeon).", "r²SCAN+SOC single point with density of states (8 atoms, 162 k-points, 1,296-point k-mesh for the density of states): 34 s on 16 vCPUs (Intel Xeon).", "Together these used 21 vCPU-minutes."]}}